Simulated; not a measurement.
{"material": "A free film of rhombohedral (R3) HfO2 with (111) faces, 8 layers of cations thick, at its crystal's own lattice, bare", "series": ["A free film of HfO2 with faces that come from the fluorite cube's {111}, 8 layers of cations thick, at its crystal's own lattice, bare. What changes is the phase and its face.", "A free film of rhombohedral (R3) HfO2 with (111) faces, at its crystal's own lattice, bare. What changes is the thickness."], "method": "Plane-wave PAW DFT in VASP 6.6.1, with static nuclei and a 600 eV cutoff, on a neutral periodic film of Hf32O64 with 14 Å of vacuum and a dipole correction. It was cut from the crystal's r²SCAN+rVV10 structure (indexed on a cell of 5.103, 5.103 and 5.103 Å at 88.7°, 88.7° and 88.7°), with a face of 7.132 × 7.132 Å at 60.0°. Energies are on a 1×2 k-mesh that is shifted off Γ. Levels are on a 2×2 one with Γ, which can miss a band's edge, and so are HSE06's energies, as differences from r²SCAN+rVV10's. One-shot HSE06 is HSE06's energy and levels on r²SCAN+rVV10's orbitals, without self-consistency. There is no vibrational energy, substrate or electrode. The learned potential PET-MAD, with an electrostatic term of ours, relaxed 462 arrangements of a face on 1 cut between the layers of cations, with the inside held, and then 35 whole films. With its steps, r²SCAN+rVV10 relaxed 6 structures, and this is the lowest. The others ended +0.00, +0.00, +0.34, +0.39 and +0.40 eV from it. One that only DFT keeps may have little or no barrier against leaving its phase. No larger cell was searched, and no other phase unless the film fell into it. Every atom was free, with no symmetry. The other functionals' values are single points on that structure and on its crystal's. By our own marks, a film keeps its phase if at most a twentieth of its middle layers' bonds break, as few are new, and as vectors they lie within 0.25 Å of the crystal's on average. A bond that moves by over 1.2 Å counts as broken.", "known_errors": ["r²SCAN+rVV10's bare surface energies, as means over Wulff shapes, against 17 measured on oxides, nearly all by calorimetry on powders: 28% off on average (our mark is 25%), and 7 are too large in size; the changes between them are 79% off (mark 50%), and 37 of 49 go the right way. This missed our marks. The measurements disagree too: monoclinic ZrO2 has 3.45 J/m² by its heat of solution (Radha et al., 2009), and 1.93 by that of adsorbing water (Drazin and Castro, 2015).", "r²SCAN+rVV10's shifts of the outer atoms, against 18 from diffraction on TiO2, Al2O3, MgO and ZnO: 64% off on average (our mark is 40%), and 12 are too large in size; 16 of 18 have the right sign. This missed our marks.", "The crystals' ionisation energies in HSE06, one-shot or self-consistent, against 9 from photoemission on oxides and GaN: 7% off on average (our mark is 10%), and 3 are too large in size; the changes between them are 71% off (mark 50%), and 24 of 27 go the right way. This missed our marks.", "A search with twice the effort, from another seed, found a lower form, by over 0.02 J/m², in 0 of 40 bare films that keep their phase. The largest gain was 0.00 J/m², or 0% of their mean surface energy.", "The records give the forms so found, but a film with no such start may have missed as much.", "In PBEsol, Quantum ESPRESSO's energies for each area differ from VASP's by 1.1% on average, in 82 of our bare films.", "On average over the 348 of our bare HfO2 films that had both, one-shot HSE06 differs from self-consistent HSE06 by 0.3% in the energy for each area, +0.05 eV (+0.6%) in the ionisation energy and +0.13 eV (+2.5%) in the gap.", "Another code, our DFT code, with its own PAW files, puts the polar, antipolar and tetragonal crystals' r²SCAN+rVV10 energies over the monoclinic's within 2.1 meV per cation of VASP's, and within 3.5%."], "doubts": ["Some of these results are doubtful; see the notes after them."], "thickness_at_the_crystal's_density_nm": 2.41, "r²SCAN+rVV10_phase": "Of the 137 bonds that its middle has as cut, it has broken 5, and it has made 5 new. As vectors they lie 0.38 Å from the crystal's. The coordination there is 6.6. So it has left its phase, as it was cut. Of the compound's crystals that we calculated, each turned and strained to fit, the nearest to its middle is polar orthorhombic (Pca2₁), with the atoms a root-mean-square 0.08 Å off, and the next is rhombohedral (R3), at 0.26 Å.", "energies": {"about": "The film's energy over that of its crystal, for the area of its two faces, so it's their mean.", "excess_energy_J_per_m2": {"r²SCAN+rVV10": 1.102, "r²SCAN": 0.861, "PBEsol": 0.815, "LDA": 0.995, "one-shot HSE06": 0.712, "spread_as_percent_of_the_main_value": 35}, "the_compound's_usual_phase": "monoclinic (P2₁/c)", "the_film's_energy_over_that_phase's_crystal_meV_per_cation": {"r²SCAN+rVV10": 378.6, "r²SCAN": 351.7, "PBEsol": 332.6, "LDA": 354.0, "one-shot HSE06": 333.4}, "its_own_crystal's_part_of_that_meV_per_cation": {"r²SCAN+rVV10": 189.1, "r²SCAN": 203.7, "PBEsol": 192.5, "LDA": 182.9, "one-shot HSE06": 211.0}}, "r²SCAN+rVV10_stress": {"about": "The film's stress beyond its crystal's, as the mean of its two faces. It's positive where a face would shrink, and x is along the cell's first axis.", "excess_stress_N_per_m": {"xx": 0.88, "yy": -4.57, "xy": 0.24}}, "r²SCAN+rVV10_polarisation": {"the_crystal's_bound_charge_by_formal_charges": "1.14 e on each face of the cell (41 μC/cm²), positive on the top"}, "levels_eV": {"the_top's_vacuum_over_the_bottom's": {"r²SCAN+rVV10": -3.69, "r²SCAN": -3.69, "PBEsol": -3.36, "LDA": -3.33}, "about_the_edges": "Against the vacuum beside each face. The film's own edges are its last filled and first empty levels, wherever in the film they lie.", "the_film's_own_edges": {"r²SCAN+rVV10": {"top": {"ionisation_energy": 3.59, "electron_affinity": 2.14}, "bottom": {"ionisation_energy": 7.29, "electron_affinity": 5.83}, "gap": 1.45}, "one-shot HSE06": {"top": {"ionisation_energy": 4.33, "electron_affinity": 1.71}, "bottom": {"ionisation_energy": 8.03, "electron_affinity": 5.4}, "gap": 2.63}}}, "r²SCAN+rVV10_structure": {"about": "Coordinations are Hoppe's effective ones, with their weighted bond lengths. An anion's charge is Bader's, with its hydrogens'. A face's anions are those down to 1.2 Å under its outer layer of cations.", "space_group_within_0.05_A": "P1", "its_cut_leaves_two_like_faces": false, "the_crystal": {"coordination": 6.8, "bond_A": 2.134, "bader_charge_e": 2.67, "anions": ["4 O on 3 cations at 2.08 Å, -1.32 e", "4 O on 4 cations at 2.19 Å, -1.35 e"]}, "layers_of_cations_from_the_top": {"coordination": [5.8, 6.7, 6.6, 6.6, 6.6, 6.6, 6.7, 5.7], "bond_A": [2.107, 2.115, 2.117, 2.116, 2.116, 2.115, 2.117, 2.101], "bader_charge_e": [2.63, 2.66, 2.66, 2.66, 2.66, 2.66, 2.66, 2.64]}, "spacings_between_them_A": [2.973, 2.986, 2.987, 2.988, 2.987, 2.988, 2.974], "their_changes_from_the_crystal's_percent": [-1.4, -0.9, -0.9, -0.9, -0.9, -0.9, -1.3], "each_face's_anions_and_any_foreign_ones_inside": {"top": ["1 O on 2 cations at 2.01 Å, -1.29 e", "5 O on 3 cations at 2.15 Å, -1.34 e", "2 O on 4 cations at 2.16 Å, -1.34 e"], "bottom": ["2 O on 2 cations at 1.99 Å, -1.25 e", "4 O on 3 cations at 2.12 Å, -1.33 e", "2 O on 4 cations at 2.18 Å, -1.33 e"]}, "cell_A": [[7.132, 0.0, 0.0], [3.566, 6.176, 0.0], [0.0, 0.0, 37.0]], "fractional_positions": {"O": "0.9939 0.6488 0.8111; 0.4692 0.5581 0.8083; 0.4397 0.0572 0.8047; 0.9704 0.0523 0.7944; 0.6483 0.6988 0.7657; 0.5870 0.2363 0.7625; 0.0672 0.3416 0.7617; 0.2265 0.6661 0.7527; 0.3265 0.9673 0.7319; 0.8109 0.8782 0.7299; 0.7671 0.3759 0.7218; 0.3156 0.3515 0.7040; 0.9901 0.0140 0.6862; 0.9261 0.5586 0.6840; 0.4118 0.6628 0.6807; 0.5771 0.9695 0.6727; 0.6720 0.2836 0.6511; 0.1528 0.1950 0.6490; 0.1146 0.6883 0.6410; 0.6622 0.6642 0.6234; 0.3370 0.3259 0.6051; 0.2720 0.8731 0.6034; 0.7583 0.9750 0.6004; 0.9229 0.2826 0.5919; 0.0182 0.5958 0.5702; 0.4976 0.5093 0.5682; 0.4617 0.0004 0.5605; 0.0083 0.9766 0.5427; 0.6836 0.6385 0.5244; 0.6186 0.1861 0.5228; 0.1052 0.2863 0.5198; 0.2692 0.5955 0.5111; 0.3647 0.9083 0.4894; 0.8438 0.8223 0.4875; 0.8083 0.3129 0.4798; 0.3548 0.2890 0.4620; 0.0303 0.9512 0.4436; 0.9651 0.4988 0.4420; 0.4524 0.5983 0.4390; 0.6154 0.9079 0.4305; 0.7116 0.2207 0.4086; 0.1898 0.1354 0.4068; 0.1552 0.6253 0.3989; 0.7017 0.6014 0.3812; 0.3781 0.2631 0.3631; 0.3130 0.8112 0.3616; 0.7991 0.9092 0.3585; 0.9607 0.2222 0.3496; 0.0616 0.5303 0.3279; 0.5337 0.4473 0.3256; 0.4990 0.9420 0.3184; 0.0488 0.9157 0.3010; 0.7244 0.5794 0.2831; 0.6595 0.1224 0.2802; 0.1471 0.2187 0.2774; 0.3061 0.5344 0.2689; 0.8897 0.7598 0.2467; 0.4053 0.8428 0.2465; 0.8438 0.2593 0.2376; 0.3998 0.2250 0.2207; 0.0648 0.9124 0.2011; 0.0219 0.4386 0.2001; 0.4979 0.5222 0.1961; 0.6623 0.8541 0.1889", "Hf": "0.2679 0.4215 0.7875; 0.7616 0.9070 0.7847; 0.3095 0.8688 0.7832; 0.7651 0.3752 0.7781; 0.6185 0.7243 0.7068; 0.0980 0.2337 0.7042; 0.6416 0.1800 0.7016; 0.1222 0.6891 0.6994; 0.9651 0.0375 0.6267; 0.4422 0.5473 0.6231; 0.9880 0.4960 0.6206; 0.4677 0.0022 0.6188; 0.3117 0.3500 0.5458; 0.7883 0.8605 0.5424; 0.3337 0.8096 0.5398; 0.8145 0.3150 0.5383; 0.6585 0.6622 0.4652; 0.1346 0.1731 0.4617; 0.6803 0.1225 0.4590; 0.1612 0.6278 0.4575; 0.0053 0.9756 0.3841; 0.4812 0.4858 0.3809; 0.0270 0.4346 0.3784; 0.5073 0.9402 0.3771; 0.3535 0.2868 0.3038; 0.8290 0.7965 0.3010; 0.3752 0.7496 0.2970; 0.8496 0.2571 0.2956; 0.1678 0.1261 0.2223; 0.7322 0.0425 0.2190; 0.6969 0.6094 0.2187; 0.2175 0.5704 0.2159"}}, "notes_on_the_results": {"doubts": ["This film has left the phase that it was cut from, so its values are those of what it became, and its energy for each area isn't that phase's surface energy. "]}, "run_times": ["a crystal's r²SCAN+rVV10 relaxation in VASP, with steps from PET-MAD, 6 runs (12 atoms): 264 to 519 s each on 8 vCPUs (AMD EPYC).", "a search of the faces with the learned potential PET-MAD, 2 runs (96 atoms): 763 to 1,480 s each on 16 vCPUs (AMD EPYC).", "a film's r²SCAN+rVV10 relaxation in VASP, with steps from PET-MAD, 18 runs (96 atoms): 625 to 14,837 s each on 32 vCPUs (AMD EPYC, Intel Xeon).", "a film's single points in VASP, in r²SCAN+rVV10, r²SCAN, PBEsol and the LDA, with Bader's charges by critic2 (96 atoms): 1,620 s on 32 vCPUs (AMD EPYC).", "a film's one-shot HSE06 single point in VASP, after one in r²SCAN+rVV10 (96 atoms): 2,390 s on 32 vCPUs (AMD EPYC).", "a crystal's single points in VASP, in r²SCAN+rVV10, r²SCAN, PBEsol and the LDA, with Bader's charges by critic2, 2 runs (12 atoms): 163 to 290 s each on 8 vCPUs (AMD EPYC).", "a crystal's one-shot HSE06 single point in VASP, after one in r²SCAN+rVV10, 3 runs (12 atoms): 122 to 170 s each on 8 vCPUs (AMD EPYC).", "a crystal's r²SCAN+rVV10 relaxation in VASP, with steps from PET-MAD, 3 runs (12 to 24 atoms): 415 to 482 s each on 16 vCPUs (AMD EPYC).", "a crystal's single points in VASP, in r²SCAN+rVV10, r²SCAN, PBEsol and the LDA, with Bader's charges by critic2 (12 atoms): 176 s on 16 vCPUs (AMD EPYC)."]}